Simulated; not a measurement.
{"formula": "RbC2N7O6", "space_group": "P-1", "property": "large polarons", "method": {"name": "r²SCAN, by Fröhlich's model and Feynman's solution of it, from the band masses, the Born charges and the vibrations at Γ", "program": "dft", "known_error": "In our tests on six simple semiconductors and halides, the electrons' coupling lay within 20% of the value that follows from measurements in five (listed by Devreese, arXiv:cond-mat/0004497) and was half of it in CuCl (whose measured phonon we took from memory), and holes, edges of d or f bands and compounds of Pb, Bi or Po weren't tested."}, "notes": ["Masses are in electron masses, at the polar phonons' energy from each band edge, and α is the Fröhlich coupling. The model leaves out short-range forces, which can trap a carrier whatever its α.", "Here k is in the reciprocal vectors of the cell that is given.", "The remaining notes are on the crystal's structure and ground state.", "The gap in r²SCAN is typically 20 to 30% too narrow, by our tests."], "values": {"electron_frohlich_coupling": 16.4, "electron_polaron_binding_meV": null, "electron_polaron_mass_m_e": null, "hole_frohlich_coupling": 22.3, "hole_polaron_binding_meV": null, "hole_polaron_mass_m_e": null, "mean_longitudinal_polar_phonon_meV": 18}, "structure": {"cell": {"a": 5.901, "b": 7.608, "c": 9.955, "alpha": 84.98, "beta": 78.24, "gamma": 88.39}, "sites": [["Rb", "2i", 0.2426, 0.2029, 0.3354], ["C", "2i", 0.3396, 0.2809, 0.777], ["C", "2i", 0.4822, 0.7035, 0.3492], ["N", "2i", 0.1633, 0.1384, 0.7654], ["N", "2i", 0.2077, 0.4527, 0.8146], ["N", "2i", 0.2155, 0.6206, 0.5138], ["N", "2i", 0.2684, 0.7845, 0.5288], ["N", "2i", 0.3468, 0.5657, 0.4001], ["N", "2i", 0.4369, 0.2158, 0.9087], ["N", "2i", 0.437, 0.8411, 0.4254], ["O", "2i", 0.0009, 0.5471, 0.1684], ["O", "2i", 0.0633, 0.1671, 0.671], ["O", "2i", 0.1421, 0.0122, 0.8497], ["O", "2i", 0.3265, 0.2592, 0.0173], ["O", "2i", 0.3307, 0.5728, 0.8265], ["O", "2i", 0.3898, 0.8742, 0.1108]], "relaxed_in": "r²SCAN", "starting_structure": "a measured one from the Crystallography Open Database"}, "ground_state": {"method": "r²SCAN", "program": "dft", "energy_above_hull_meV_per_atom": 732, "magnetic_order": "none"}, "notes_on_the_results": {"notes": ["ε∞ is 2.45 and ε₀ is 3.93, and 1/ε∞ − 1/ε₀, as a mean over directions, is 0.154. The longitudinal polar modes that screen most lie between 8 and 106 meV. One mean stands for them only roughly.", "Electrons, at Γ: the conductivity mass is 11, and α uses ⟨√m⟩² = 12. Summed over the polar modes, α is 16.43, and with a mean phonon of 17 meV the length √(ħ/2mω) is 4.3 Å. The polaron is bound by 551 meV, and its mass is 19000. With the band's anisotropy, the coupling adds to the polaron's mass, to first order, as α = 20.39 would in a round band. By direction and band, the masses run from about 5.8 to 56 or more, so one mass stands for them only roughly. The polaron's binding and mass count as no value, since so strongly coupled a carrier may well trap itself and hop, which a large polaron's model doesn't describe.", "Holes, at the zone-boundary point k = (0.5, 0.5, 0): the conductivity mass is 12, and α uses ⟨√m⟩² = 21. Summed over the polar modes, α is 22.34, and with a mean phonon of 17 meV the length √(ħ/2mω) is 3.2 Å. The polaron is bound by 970 meV, and its mass is 150000. With the band's anisotropy, the coupling adds to the polaron's mass, to first order, as α = 36.63 would in a round band. By direction and band, the masses run from about 4.2 to 370 or more, so one mass stands for them only roughly. The polaron's binding and mass count as no value, since so strongly coupled a carrier may well trap itself and hop, which a large polaron's model doesn't describe.", "Each band within 0.12 eV of an edge is calculated out to 0.4 Å⁻¹ from it, and interpolated smoothly between the calculated directions. The conductivity mass is from the carriers' mean squared speed in those bands, by Boltzmann's weights. Their kT is set to two fifths of the phonons' energy, so that a parabolic band's current would be carried at that energy.", "For the coupling and the range of masses, a band is taken as a parabola in each direction, which understates α and the polaron's mass where it flattens further out. Where it doesn't reach the phonons' energy, the parabola is fitted where it comes nearest to that, and is rough. In the coupling, a split-off band counts by its Boltzmann factor at 300 K, or is left out if it's over 0.04 eV away and flat in some direction. A polaron's mass is the conductivity mass times the factor that Feynman's whole solution gives for the ellipsoid that best fits its band."]}, "run_times": {"this_property": ["r²SCAN DFPT Γ-point phonons, permittivity and Born charges with their ground state (32 atoms, 40 k-points, further k-points of its own for the field's response): 73 s on 16 vCPUs (AMD EPYC).", "r²SCAN single point with band energies, 2 runs (32 atoms, 24 k-points, bands at 189 k-points): 17 to 26 s each on 16 vCPUs (AMD EPYC).", "Together these used 31 vCPU-minutes."]}}